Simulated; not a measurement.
{"property": "adsorption energy", "adsorbate": "MoOCl4", "adsorbate_name": "tetrachlorooxomolybdenum", "adsorbate_formula": "Cl4MoO", "surface": "Ru(0001), with a full layer of H in fcc hollows", "series": ["Adsorption of compounds of Mo on Ru(0001), with a full layer of H in fcc hollows, changing the ligands", "Adsorption of MoOCl4 on Ru(0001), changing how the surface is ended"], "definition": "The energy of the slab with one adsorbate, less those of the relaxed clean slab and the free adsorbate, so that a negative one means binding. It has no zero-point, thermal or spin–orbit term.", "method": "Plane-wave PAW DFT, with a dipole correction and Gaussian smearing of 0.2 eV, extrapolated to none. r²SCAN+rVV10 relaxed the slabs at a cutoff of 570 eV with a shifted 2×2 mesh, and their energies are single points with a shifted 3×3 mesh. rev-vdW-DF2 and vdW-DF2 each relaxed the lowest structure and its references again, with no search of its own (so a looser form may be lower in it) and with the slab scaled to its own lattice, at 510 eV (570 for vdW-DF2). The free adsorbate is in a box, at Γ with 0.01 eV of smearing. The DFT code's cutoffs are the middle of a smooth edge, and its single points have its search for lower electronic states. Its runs with the adsorbate are spin-polarised, with a free moment.", "slab": "The slab was cut from the bulk crystal, with 4 atomic layers. The lowest 2 are held at the bulk's places. Its cell has 64 Ru and 16 H, and one adsorbate on one side, which is 0.99 per nm².", "search": "The learned potential PET-MAD with D3 and another learned potential proposed poses from 208 starts and 48 further moves. DFT took a few steps in 10 trials, and went on to relax 3. The search was for the whole molecule, and didn't look for its reactions, whose products may lie much lower. Starts were put in contact, so a barrier may lie between the gas and a structure here.", "known_errors": "This sort of face wasn't checked against measurements. On others r²SCAN+rVV10 mostly bound small adsorbates too strongly, with mean errors of 23% for atoms, radicals and CO on bare metals, 31% for other molecules there and 41% on bare conducting compounds. Against the RPA on its own structures, on Cu, Ru, Mo and TiN, r²SCAN+rVV10 bound molecules more strongly by 0.42 eV on average (44%, in 38 cases), and atoms and radicals by 0.45 eV (12%, in 17). rev-vdW-DF2 did so by 21% and 13%. In 70 random cases, two searches that were at least as thorough as this one differed by over 0.05 eV in five (by up to 1.2 eV, or about 50%), and in a sixth only one of them found a minimum with the molecule whole. So a lower structure is missed in a few per cent or more. In 25 cases, 1.3 to 2 times the area moved the energy by 0.02 eV on average (1%), and 0.19 at most. On ten metallic faces two more held layers moved CO's and O's energies by 0.06 eV on average (2%), and by 0.13 at most.", "adsorption_energy_eV": {"r²SCAN+rVV10": -1.02, "rev-vdW-DF2": -0.79, "vdW-DF2": -0.84}, "agreement": "The 3 functionals agree on the sign. They span 0.23 eV, or 23% of r²SCAN+rVV10's value.", "log10_of_the_desorption_rate_per_s": {"about": "Only an estimate, which takes the binding energy for the barrier. Its prefactor of 1e16 per second is assumed, and could be off by two or three powers of ten. Each 0.1 eV of error in the energy is about another, and r²SCAN+rVV10 mostly binds too strongly, so the true rate is probably higher, and may lie outside the range. A reaction may come first.", "150 °C": {"r²SCAN+rVV10": 4, "range_over_the_functionals": [4, 7]}, "300 °C": {"r²SCAN+rVV10": 7, "range_over_the_functionals": [7, 9]}}, "in_r²SCAN+rVV10": {"geometry": {"about": "A bond here is a distance within 0.4 Å of the sum of two covalent radii, or 0.3 Å with H.", "binding": "No atom of it is within bonding distance of the surface, and it has no ordinary hydrogen bond.", "pair_that_comes_nearest_to_a_bond_ang": {"adsorbate Cl to surface Ru": 3.48}, "height_of_its_lowest_Cl_over_the_outermost_Ru_ang": 3.48, "its_most_changed_bonds_free_and_adsorbed_ang": {"Mo–Cl": [[2.289, 2.338], [2.289, 2.338], [2.289, 2.324], [2.289, 2.324]], "Mo–O": [[1.651, 1.646]]}, "largest_move_in_the_slab_but_for_H_ang": {"Ru": 0.01}, "shortest_distance_to_its_periodic_images_ang": 6.52}, "parts_of_the_energy_eV": {"straining_the_slab": 0.02, "straining_the_adsorbate": 0.07, "joining_the_two_in_those_shapes": -1.11}, "rVV10's_term_within_the_whole_eV": -0.56, "bader_charges_e": {"net_on_the_adsorbate's_atoms": -0.5}, "dipole_of_the_free_adsorbate_debye": 0.21, "work_function_clean_and_covered_eV": [5.08, 6.43], "d_band_centre_of_the_clean_site_from_the_fermi_level_eV": {"Ru": -1.82}, "moments_muB": {"free_adsorbate": 0.0, "clean_slab": 0.0, "slab_with_the_adsorbate": 0.58, "of_which_on_the_adsorbate_by_hirshfeld": 0.59}, "vibrations": {"about": "Harmonic and unscaled. The slab is fixed. Modes against the surface are rough, and those under 100 cm⁻¹ aren't listed.", "free_per_cm": [1054, 408, 406, 394, 307, 260, 259, 224, 175, 158, 157], "adsorbed_per_cm": [1061, 366, 365, 333, 280, 242, 242, 199, 156, 154, 153], "change_of_zero_point_energy_on_adsorption_eV": 0.0}, "other_relaxed_structures": [{"binding": "1 of its Cl is bonded to 3 Ru of the surface, in a hollow with an atom of the next layer beneath it. Within the slab 3 Ru–H bonds formed.", "closest_bonds": ["adsorbate Cl (which had bonds to 1 Mo) to surface Ru (which had 3 H among its neighbours), 2.55 Å", "adsorbate Cl (which had bonds to 1 Mo) to surface Ru (which had 3 H among its neighbours), 2.67 Å"], "spin": "Unlike the main structure, this one was calculated without spin, and wasn't tested for a magnetic state.", "energy_from_the_same_zero_eV": -0.33}], "structure": {"about": "In Å, from the slab's nearest atom, with z along the outward normal.", "cell_ang": [[10.788, 0.0, 0.0], [-5.394, 9.343, 0.0], [0.0, 0.0, 28.0]], "adsorbate": ["Mo 0.66 -3.51 3.15", "O 0.58 -3.47 4.80", "Cl 1.29 -5.68 2.63", "Cl 2.83 -2.89 2.63", "Cl -1.49 -4.14 2.47", "Cl 0.05 -1.36 2.47"], "nearest_atoms_of_the_slab": ["H 0.00 0.00 0.00", "H -2.74 -4.74 0.00", "H 4.07 -2.38 0.00", "H 0.03 -4.72 0.00", "H 1.35 -7.07 0.01", "H 1.36 -2.41 0.00", "H -1.38 -2.37 0.01", "H 2.70 -4.72 0.01", "Ru -1.35 -3.94 -1.01", "Ru 0.00 -1.60 -1.01", "H -1.35 -7.05 0.02", "H 2.69 -0.05 0.02", "Ru 2.70 -1.60 -1.02", "H -2.69 -0.05 0.02"]}}, "as_the_other_functionals_relaxed_it": {"rev-vdW-DF2": {"lattice_longer_by_percent": 0.5, "distance_from_its_Cl_to_Ru_ang": 3.65}, "vdW-DF2": {"lattice_longer_by_percent": 3.6, "distance_from_its_Cl_to_Ru_ang": 3.82}}, "orbital_levels_from_the_vacuum_eV": {"about": "An empty level within 1.2 eV of the vacuum is left out.", "r²SCAN+rVV10": {"free_adsorbate": {"highest_filled": -7.88, "lowest_empty": -6.22}}}, "runs_below": "They are those on the slab with its adsorbate, and any that ran out of memory. The references' had like inputs, and are left out with their warnings. The first steps were stopped after six on purpose, which the DFT code can call a failure.", "run_times": ["relaxations with a learned potential, and not DFT (86 atoms): 28 s on one shared H100.", "search for poses with the learned potential PET-MAD-S 1.6.0 and D3 (86 atoms): 694 s on 16 vCPUs (AMD EPYC).", "r²SCAN+rVV10 first steps from several poses in the DFT code, 3 runs (86 atoms): 731 to 849 s each on 8 vCPUs (AMD EPYC, Intel Xeon).", "r²SCAN+rVV10 relaxation, 3 runs (86 atoms): 456 to 1,272 s each on 8 vCPUs (AMD EPYC, Intel Xeon).", "r²SCAN+rVV10 forces at displaced structures, for vibrations, in the DFT code (86 atoms): 5,646 s on 8 vCPUs (Intel Xeon).", "r²SCAN+rVV10 single point, 2 runs (86 atoms): 1,191 to 2,722 s each on 16 vCPUs (Intel Xeon).", "r²SCAN+rVV10 single point (86 atoms): 477 s on 8 vCPUs (AMD EPYC).", "rev-vdW-DF2 relaxation (86 atoms): 951 s on 8 vCPUs (Intel Xeon).", "rev-vdW-DF2 single point (86 atoms): 811 s on 16 vCPUs (Intel Xeon).", "run in the DFT code that needed more memory, 2 runs: 284 to 1,308 s each on 8 vCPUs (AMD EPYC, Intel Xeon).", "vdW-DF2 relaxation (86 atoms): 758 s on 16 vCPUs (AMD EPYC).", "vdW-DF2 single point (86 atoms): 547 s on 16 vCPUs (Intel Xeon).", "r²SCAN+rVV10 forces at displaced structures, for vibrations, in the DFT code (86 atoms): 2,940 s on 16 vCPUs (AMD EPYC)."]}